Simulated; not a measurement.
{"formula": "Hf2Ni2Ag", "space_group": "P4/mbm", "property": "Bader charges", "method": {"name": "r²SCAN, with Bader's analysis of the density", "program": "our DFT code", "known_error": "In our tests on over 100 crystals, our DFT code's and VASP's mean charges of an element differed by 0.01 e in the median, and by about 0.3 e at most, in perchlorates, where our DFT code's match a calculation with all the electrons."}, "notes": ["A Bader charge is not an oxidation state: in a salt it's usually smaller, and in an alloy it also counts how the atoms share the space.", "Our own script averages the atoms' charges, and gives any maximum of the density on a bond between two like atoms of a non-metal or metalloid to those atoms.", "Electrons between the atoms, as in an electride, count as an atom's unless the density has a maximum there.", "The values leave out spin–orbit coupling."], "values": {"mean_charges_e": {"Hf": 1.59, "Ni": -1.23, "Ag": -0.73}, "mean_basin_volumes_Å3": {"Hf": 13.8, "Ni": 16.2, "Ag": 20.3}}, "structure": {"cell": {"a": 7.067, "c": 3.213}, "sites": [["Hf", "4g", 0.1689, 0.6689, 0], ["Ni", "4h", 0.3741, 0.8741, 0.5], ["Ag", "2b", 0, 0, 0.5]], "relaxed_in": "r²SCAN", "starting_structure": "a calculated one from the Alexandria database"}, "ground_state": {"method": "r²SCAN", "program": "our DFT code", "energy_above_hull_meV_per_atom": 30, "magnetic_order": "none"}, "run_times": {"this_property": ["Our DFT code, r²SCAN single point with Bader charges (10 atoms, 550 k-points): 44 s on 4 vCPUs (AMD EPYC)."]}}